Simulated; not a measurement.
{"formula": "Na4PoS", "space_group": "I4_1/amd", "property": "Bader charges", "method": {"name": "r²SCAN+rVV10, with Bader's analysis of the density", "program": "our DFT code", "known_error": "In our tests on over 100 crystals, our DFT code's and VASP's mean charges of an element differed by 0.01 e in the median, and by about 0.3 e at most, in perchlorates, where our DFT code's match a calculation with all the electrons."}, "notes": ["A Bader charge is not an oxidation state: in a salt it's usually smaller, and in an alloy it also counts how the atoms share the space.", "Our own script averages the atoms' charges, and gives any maximum of the density on a bond between two like atoms of a non-metal or metalloid to those atoms.", "The values leave out spin–orbit coupling.", "The remaining notes are on the crystal's structure and ground state.", "Nearly all the compounds of Po from which the hull is built are copies of like elements' compounds, so a missing competing phase is likelier than usual.", "Without spin–orbit coupling, the gap in r²SCAN+rVV10 of a compound of Pb, Bi or Po can be far wider than the real one, as it is in PbTe and Bi₂Te₃.", "With spin–orbit coupling a gap in r²SCAN+rVV10 is usually too narrow, so it needn't be nearer the real one than the gap without."], "values": {"mean_charges_e": {"Na": 0.82, "Po": -1.6, "S": -1.68}, "mean_basin_volumes_Å3": {"Na": 10.9, "Po": 71.9, "S": 51.7}}, "structure": {"origin_choice": 2, "cell": {"a": 7.004, "c": 13.665}, "sites": [["Na", "16f", 0.2792, 0, 0], ["Po", "4a", 0, 0.75, 0.125], ["S", "4b", 0, 0.25, 0.375]], "relaxed_in": "r²SCAN+rVV10", "starting_structure": "a guess, made by putting other elements into another crystal's structure, with its cell estimated from like compounds, by learned potentials and a fit to DFT's volumes"}, "ground_state": {"method": "r²SCAN+rVV10", "program": "our DFT code", "energy_above_hull_meV_per_atom": 35, "magnetic_order": "none"}, "run_times": {"this_property": ["Our DFT code, r²SCAN+rVV10 single point with Bader charges (12 atoms, 147 k-points): 40 s on 4 vCPUs (Intel Xeon)."]}}